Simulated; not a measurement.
{"formula": "PdCrTiO6", "space_group": "P4_2nm", "property": "a calculation that gave no result", "of": {"calculation": "magnetocrystalline anisotropy", "settings": {"functional": "r2SCAN", "self-consistent": false}}, "method": {"name": "magnetocrystalline anisotropy, for the crystal as relaxed in r²SCAN", "program": "dft"}, "notes": ["The remaining notes are on the crystal's structure and ground state.", "r²SCAN can choose the wrong magnetic order, or give one to a crystal that really has none."], "caution": "The crystal's structure or ground state is in some doubt; see the notes after the results.", "structure": {"cell": {"a": 4.522, "c": 8.94}, "sites": [["Pd", "2a", 0, 0, 0], ["Cr", "2a", 0, 0, 0.3352], ["Ti", "2a", 0, 0, 0.6659], ["O", "4c", 0.1907, 0.1907, 0.4995], ["O", "4c", 0.1941, 0.1941, 0.1744], ["O", "4c", 0.2046, 0.2046, 0.829]], "relaxed_in": "r²SCAN", "starting_structure": "a calculated one from the Alexandria database"}, "ground_state": {"method": "r²SCAN", "program": "dft", "energy_above_hull_meV_per_atom": 44, "magnetic_order": "antiferromagnetic"}, "notes_on_the_results": {"notes": ["The anisotropy is not settled, since the spins' response to spin–orbit coupling comes out unstable. An unstable response may be the method's fault, or the calculated collinear order may be no minimum.", "The remaining notes are on the crystal's structure and ground state.", "In its magnetic order, a distortion strains the crystal by up to 0.4% and shifts atoms by up to 0.05 Å, which is averaged out in the structure that is given.", "Without a U, the gap in r²SCAN of a compound with moments on an open d shell can be several times too narrow."]}, "run_times": {"this_calculation": ["r²SCAN single point with force-theorem magnetic anisotropy, stopped by an error, 3 runs (36 atoms, 54 k-points, spin-polarised): 2.2 to 3.5 min each on 16 vCPUs (AMD EPYC), summing to 8.1 min."]}}